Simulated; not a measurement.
{"formula": "Ti2Mn3Si", "space_group": "P6_3/mmc", "property": "electric field gradients and quadrupole couplings", "method": {"name": "r²SCAN", "program": "dft", "known_error": "In our tests on 74 crystals, none a known magnet or with a U, 83 quadrupole couplings lay typically 10% from the measured ones, but small ones can be far off, and in four salts with nearly degenerate d orbitals Fe's Mössbauer splittings were mostly 1.6 to 3 times too large."}, "notes": ["The gradients are for atoms at rest. Vzz is the tensor's principal value of largest size. A coupling is the size of eQVzz/h, for the isotope's tabulated quadrupole moment Q (Stone, IAEA, INDC(NDS)-0833, 2021).", "The remaining notes are on the crystal's structure and ground state.", "r²SCAN can give a metal moments that are too large, or that the real one lacks, and can choose the wrong order."], "caution": "Some of these results are doubtful; see the notes after them.", "structure": {"cell": {"a": 4.847, "c": 7.959}, "sites": [["Ti", "4f", "1/3", "2/3", 0.062], ["Mn", "6h", 0.8288, 0.6576, 0.25], ["Si", "2a", 0, 0, 0]], "relaxed_in": "r²SCAN", "starting_structure": "a calculated one, made by putting other elements into a structure from the Materials Project or the Crystallography Open Database and relaxing it with the learned potential PET-OMat"}, "values": {"sites": {"Ti": {"Vzz_1e21_V_per_m2": -1.25, "asymmetry": 0.51, "isotope": "49Ti", "quadrupole_coupling_size_MHz": 7.44, "highest_NQR_line_MHz": 1.55}, "Mn": {"Vzz_1e21_V_per_m2": -4.28, "asymmetry": 0.24, "Vzz_axis": "at right angles to c", "isotope": "55Mn", "quadrupole_coupling_size_MHz": 34.2, "highest_NQR_line_MHz": 10.1}, "Si": {"Vzz_1e21_V_per_m2": -2.63, "asymmetry": 0.51}}}, "ground_state": {"method": "r²SCAN", "program": "dft", "energy_above_hull_meV_per_atom": 21, "magnetic_order": "ferrimagnetic", "kind_of_order_is_decided_in_this_method": false}, "notes_on_the_results": {"notes": ["By Löwdin's projections, Mn's d orbitals hold 5.84 electrons, and dxy + dx²−y² − (dxz + dyz)/2 − dz² is −0.10, with z along the axis of Vzz. These counts move charge from anions to cations, so they compare only between sites with like neighbours, and to about 0.03 electron. A positive imbalance makes Vzz more positive, but uneven p orbitals, which aren't counted, often outweigh it.", "At Ti and Si, a coarser mesh of k-points may change the gradient by up to a quarter, or by 0.04 × 10²¹ V/m² where it is small.", "The gradients are those of the magnetic state, whose order, uneven filling of the orbitals or slight distortion can give a site a gradient or an asymmetry that the structure's symmetry forbids. Where it makes a site's atoms differ, the largest is given. Vzz runs from −4.28 to −2.68 at Mn. An NQR line leaves out the hyperfine field of that order, which would split it.", "The remaining notes are on the crystal's structure and ground state.", "The magnetic order is undecided, since the runs disagree on how the lowest states rank.", "In its magnetic order, a distortion strains the crystal by up to 2.1% and shifts atoms by up to 0.03 Å, which is averaged out in the structure that is given."]}, "run_times": {"this_property": ["r²SCAN single point with electric field gradients, 2 runs (12 atoms, spin-polarised): 39 s (576 k-points) and 72 s (1,152 k-points) on 16 vCPUs (AMD EPYC).", "r²SCAN single point (12 atoms, 576 k-points, spin-polarised): 50 s on 16 vCPUs (AMD EPYC).", "Together these used 43 vCPU-minutes."]}}